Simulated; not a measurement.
{"formula": "TiVMn", "space_group": "Amm2", "property": "relaxed structure and formation energy", "method": {"name": "r²SCAN", "program": "dft", "known_error": "On magnetic metals in our tests, it missed measured formation enthalpies by 0.08 eV per atom and volumes by 2% on average. Its competing phases and elements may have used any of our builds. Put on one zero, their energies agreed within 0.13 meV per atom in nine of ten, but about one magnetic run in fifty ended in another state."}, "notes": ["A learned potential took the relaxation's first steps, and DFT finished it. No distortion of lower symmetry was looked for, except any that an order of spins or orbitals brings, so the crystal may be unstable against one.", "The hull is built from a list of measured and predicted phases of these elements, in the same method. Most of those were relaxed by a learned potential and then loosely by DFT, which in a few left the potential's cell as it was.", "In our tests the cohesive energies of 22 transition metals missed by 0.4 eV per atom on average, and a compound carries its elements' errors in proportion.", "The states at the Fermi level are averaged over about 0.1 eV.", "A label such as Ti1 counts that element's sites, in the structure's order.", "The formation energy is relative to ω-Ti (lower in r²SCAN than its usual form), bcc V and antiferromagnetic δ-Mn (lower in r²SCAN than its usual form).", "r²SCAN can give a metal moments that are too large, or that the real one lacks, and can choose the wrong order."], "values": {"formation_energy_eV_per_atom": -0.09, "energy_above_hull_meV_per_atom": 59, "cohesive_energy_eV_per_atom": 4.29, "band_gap_eV": 0.0, "states_at_fermi_level_per_eV_per_atom": 0.71, "unenhanced_sommerfeld_coefficient_mJ_per_K2_per_mol_of_atoms": 1.67, "density_g_per_cm3": 5.99, "volume_Å3_per_atom": 14.21, "magnetic_order": "ferrimagnetic", "kind_of_order_is_decided_in_this_method": true, "net_moment_μB_per_formula_unit": 0.65, "dimensions_of_bonding": 3, "is_polar": true, "nearest_neighbours_Å": {"V–Mn": 2.39, "V–V": 2.44, "Ti–Mn": 2.75, "Ti–Ti": 2.79}, "neighbours": {"Ti1": "5 Mn (1 at 2.75, 2 at 2.76 and 2 at 2.93 Å), 7 V at 2.93 to 2.98 Å and 4 Ti (1 at 2.99, 2 at 3.07 and 1 at 3.08 Å)", "Ti2": "4 Ti (1 at 2.79, 2 at 3.07 and 1 at 3.08 Å), 5 V (2 at 2.84 and 3 at 2.95 Å) and 7 Mn (1 at 2.86, 4 at 2.88 and 2 at 2.89 Å)", "V1": "4 Mn (2 at 2.39, 1 at 2.41 and 1 at 2.49 Å), 2 V at 2.51 Å and 6 Ti (5 at 2.95 and 1 at 2.98 Å) [icosahedron]", "V2": "4 V (1 at 2.44, 2 at 2.51 and 1 at 2.59 Å), 2 Mn at 2.47 and 2.59 Å and 6 Ti (2 at 2.84, 2 at 2.93 and 2 at 2.94 Å) [icosahedron]", "Mn1": "6 V (2 at 2.47, 2 at 2.49 and 2 at 2.59 Å) and 6 Ti (2 at 2.86 and 4 at 2.93 Å) [icosahedron]", "Mn2 and Mn3": "2 V at 2.39 to 2.41 Å, 4 Mn at 2.42 to 2.62 Å and 6 Ti at 2.75 to 2.89 Å [icosahedron]"}, "lowest_mixture_of_other_formulas": [{"formula": "VMn", "space_group": "Pm-3m", "share_of_atoms": 0.667, "formation_energy_eV_per_atom": -0.224, "structure_is_from": "the Materials Project"}, {"formula": "Ti", "share_of_atoms": 0.333}], "energy_above_that_mixture_meV_per_atom": 59}, "structure": {"cell": {"a": 7.734, "b": 5.031, "c": 8.764}, "sites": [["Ti", "4c", 0.1935, 0, 0], ["Ti", "4c", 0.3193, 0, 0.3332], ["V", "4c", 0.2596, 0, 0.6654], ["V", "4d", 0, 0.2424, 0.2533], ["Mn", "2a", 0, 0, 0.4979], ["Mn", "2b", 0.5, 0, 0.8401], ["Mn", "4e", 0.5, 0.2409, 0.0812]], "relaxed_in": "r²SCAN", "before_relaxation": {"source": "a calculated one from the Alexandria database", "space_group": "Amm2", "cell": {"a": 7.909, "b": 4.947, "c": 8.431}, "sites": [["Ti", "4c", 0.1972, 0, 0], ["Ti", "4c", 0.319, 0, 0.3341], ["V", "4c", 0.2615, 0, 0.6642], ["V", "4d", 0, 0.2448, 0.2551], ["Mn", "2a", 0, 0, 0.5], ["Mn", "2b", 0.5, 0, 0.8417], ["Mn", "4e", 0.5, 0.2411, 0.0811]]}}, "notes_on_the_results": {"notes": ["Another structure of this formula, one from Alexandria in space group Imma, lies 46 meV per atom below the crystal. That structure has a formation energy of −0.137 eV per atom and 14.4 Å³ per atom, and is listed with 6 atoms in its primitive cell. On its own mesh of k-points, that structure's gap is zero in r²SCAN.", "The relaxed crystal is itself among the listed phases, one built by analogy with a form of TiCrMn."]}, "run_times": {"relaxation_and_ground_state": ["The learned potential PET-OMat, first guess at the structure, which DFT may not use (12 atoms): 11 s on 4 vCPUs (AMD EPYC).", "r²SCAN single point (12 atoms, 75 k-points, spin-polarised): 2.1 min on 4 vCPUs (Intel Xeon).", "r²SCAN single point, 2 runs (12 atoms, spin-polarised, light settings): 62 s (288 k-points) and 1.9 min (240 k-points) on 16 vCPUs (Intel Xeon).", "r²SCAN relaxation, 5 runs: from 31 s (12 atoms, 240 k-points, 7 steps) to 4.7 min (24 atoms, 120 k-points, spin-polarised, 8 steps) on 16 vCPUs, summing to 8.6 min.", "r²SCAN single point (12 atoms, 288 k-points, light settings): 38 s on 4 vCPUs (Intel Xeon).", "r²SCAN single point, 35 runs (spin-polarised): from 8 s to 4.6 min (both of those: 12 atoms, 288 k-points, light settings) on 16 vCPUs, summing to 40 min.", "r²SCAN single point with band energies (12 atoms, 600 k-points, bands at 233 k-points, spin-polarised): 2.9 min on 16 vCPUs (Intel Xeon).", "Together these used 15 vCPU-hours."]}}